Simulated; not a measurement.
{"formula": "AgBiOS", "space_group": "Pcca", "property": "effective masses", "method": {"name": "r²SCAN without spin–orbit coupling or phonons, as the bare bands' conductivity masses, averaged over each edge's carriers at 300 K", "program": "The DFT code and BoltzTraP2 26.3.1", "known_error": "Without spin–orbit coupling, masses in compounds of Tl, Pb, Bi, Po or At can be far off, and in our tests on two lead chalcogenides were about four times the measured ones or more."}, "notes": ["A carrier's mass is the harmonic mean over directions.", "The distance to the next band is the least at one k-point, among the states within 0.1 eV of the edge.", "Spin–orbit coupling on its heavy atoms can change the masses markedly.", "Coordinates of k are in the reciprocal axes of the conventional cell.", "The remaining notes are on the crystal's structure and ground state.", "r²SCAN puts Cu's and Ag's filled d levels too high, so such a compound's gap is typically 0.6 to 1.1 eV too narrow, and can close.", "With spin–orbit coupling a gap in r²SCAN is usually too narrow, so it needn't be nearer the real one than the gap without."], "values": {"electron_mass_mₑ": 0.32, "electron_masses_by_direction_mₑ": {"along a": 0.24, "along c": 0.25, "along b": 0.89}, "electron_density_of_states_mass_mₑ": 0.39, "effective_density_of_conduction_states_at_300_K_per_cm3": 6.1e+18, "conduction_bottom_at": "zone-boundary point k = (0, 0.5, 0)", "distance_to_the_next_conduction_band_eV": 0.11, "hole_mass_mₑ": 0.72, "hole_masses_by_direction_mₑ": {"along c": 0.34, "along b": 1.5, "along a": 1.9}, "hole_density_of_states_mass_mₑ": 1.8, "effective_density_of_valence_states_at_300_K_per_cm3": 5.9e+19, "valence_top_at": "near k = (0.03, 0.06, 0.41)", "distance_to_the_next_valence_band_eV": 0.12}, "structure": {"cell": {"a": 5.507, "b": 9.437, "c": 5.583}, "sites": [["Ag", "4d", 0.25, 0, 0.1325], ["Bi", "4c", 0, 0.3672, 0.25], ["O", "4e", 0.25, 0.5, 0.0015], ["S", "4c", 0, 0.7933, 0.25]], "relaxed_in": "r²SCAN", "starting_structure": "a calculated one from the Open Quantum Materials Database"}, "ground_state": {"method": "r²SCAN", "program": "dft", "energy_above_hull_meV_per_atom": 0, "magnetic_order": "none"}, "notes_on_the_results": {"notes": ["The interpolation failed our checks on a uniform k-mesh of 192 points, so these masses are from one of 486, with any finer points near the band edges.", "The remaining notes are on the crystal's structure and ground state.", "The crystal's relaxation began in space group P2_1 with 16 atoms in the primitive cell, and ended within 0.03 Å of the higher symmetry of space group Pcca."]}, "run_times": {"this_property": ["r²SCAN single point with band energies, 12 runs (16 atoms, 36 k-points): from 10 s (bands at 65 k-points) to 57 s (bands at 763 k-points) on 16 vCPUs (AMD EPYC), summing to 5.3 min.", "r²SCAN single point with band energies, 2 runs (16 atoms, 36 k-points, bands at 1 k-point): 15 to 18 s each on 4 vCPUs (Intel Xeon).", "BoltzTraP2, band interpolation and Boltzmann transport (16 atoms, 6 bands, 767 irreducible k-points): 22 s on 4 vCPUs (AMD EPYC).", "BoltzTraP2, band interpolation and Boltzmann transport (16 atoms, 6 bands, 2,105 irreducible k-points): 2.6 min on 32 vCPUs (AMD EPYC).", "Together these used 2.9 vCPU-hours."]}}